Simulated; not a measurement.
{"formula": "YNbRu2", "space_group": "P4/mmm", "property": "plasma frequency and Fermi velocity", "method": {"name": "r²SCAN", "program": "The DFT code and BoltzTraP2 26.3.1", "known_error": "In our tests on 28 metals, its plasma frequencies missed the measured ones by 13% in the median and were mostly too high, most of all in the magnets Fe and FeSn, at 1.7 and 2.6 times the measured."}, "notes": ["BoltzTraP2 interpolated the bands from 1680 irreducible k-points. The sums over the Fermi surface are at 300 K, without spin–orbit coupling. The plasma frequency is Drude's, unscreened. All electrons are taken to have one mean free path λ, which isn't calculated. Correlations that make electrons heavier are left out."], "structure": {"cell": {"a": 3.227, "c": 6.77}, "sites": [["Y", "1a", 0, 0, 0], ["Nb", "1b", 0, 0, 0.5], ["Ru", "2h", 0.5, 0.5, 0.2809]], "relaxed_in": "r²SCAN", "starting_structure": "a calculated one from the Open Quantum Materials Database"}, "values": {"plasma_frequency_eV": 3.47, "rms_fermi_velocity_1e5_m_per_s": 4.25, "resistivity_times_mean_free_path_1e-16_ohm_m2": 20.3, "lowest_plasma_frequency_eV": 3.18, "highest_plasma_frequency_eV": 3.61, "resistivity_times_mean_free_path_along_best_axis_1e-16_ohm_m2": 19.0, "resistivity_times_mean_free_path_along_worst_axis_1e-16_ohm_m2": 23.7}, "ground_state": {"method": "r²SCAN", "program": "dft", "energy_above_hull_meV_per_atom": 0, "magnetic_order": "none"}, "notes_on_the_results": {"notes": ["The plasma frequency is 3.61 eV in the ab plane and 3.18 along c, with a root mean square of 3.47. On their own k-mesh, these sums have 0.45 states per eV and atom at the Fermi level.", "The resistivity times λ is 19.0 × 10⁻¹⁶ Ω m² in the ab plane and 23.7 along c, with a harmonic mean of 20.3."]}, "run_times": {"this_property": ["r²SCAN single point with band energies, 6 runs (4 atoms, 576 k-points): from 8 s (bands at 108 k-points) to 14 s (bands at 320 k-points) on 4 vCPUs (AMD EPYC), summing to 71 s.", "r²SCAN single point with band energies (4 atoms, 576 k-points, bands at 1,680 k-points): 9 s on 16 vCPUs (AMD EPYC).", "BoltzTraP2, band interpolation and Boltzmann transport, 4 runs (4 atoms, 5 bands): from 8 s (108 irreducible k-points) to 32 s (1,680 irreducible k-points) on 4 vCPUs (AMD EPYC), summing to 60 s.", "Together these used 11 vCPU-minutes."]}}